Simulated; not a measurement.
{"material": "amorphous Ge₈₅Al₁₀La₅ oxide", "nominal_atomic_percent": {"Al": 3.42, "Ge": 29.06, "La": 1.71, "O": 65.81}, "how_its_cells_were_made": "The learned potential PET-MAD-S 1.6 cooled 6 melts of about 100 atoms (starting temperature 3200 to 3800 K) at 71 to 84 K/ps, with its pressure corrected to DFT's, to 45% of their starting temperature, and then to 300 K in a few ps. VASP, in r²SCAN+rVV10 without spin, then relaxed each glass's atoms and volume at 0 K. Springs kept the hot anions from pairing. So fast a quench leaves more disorder than a real glass has, and the composition may really crystallise or unmix.", "cell": "Number 1 of 6. One cell's values scatter about the glass's.", "atoms_in_the_cell": {"Al": 4, "Ge": 29, "La": 2, "O": 67}, "structure": {"method": "A learned potential's quench, last relaxed in r²SCAN+rVV10 by our DFT code.", "cubic_cell_side_angstrom": 11.358, "positions_angstrom": {"Al": [[8.49, 10.71, 6.99], [5.86, 10.92, 0.87], [8.48, 0.08, 0.52], [7.55, 11.16, 3.59]], "Ge": [[0.82, 3.44, 4.88], [7.83, 3.82, 6.63], [5.91, 4.14, 4.28], [9.8, 8.76, 0.06], [10.07, 2.58, 11.14], [11.17, 4.78, 1.96], [1.02, 9.74, 4.61], [2.32, 5.4, 6.89], [2.67, 6.02, 1.66], [3.74, 1.82, 5.05], [9.54, 1.5, 5.3], [4.13, 10.86, 7.34], [6.46, 5.74, 10.16], [4.38, 1.79, 10.57], [10.79, 8.74, 7.03], [0.51, 6.95, 9.34], [1.17, 11.19, 7.49], [2.21, 0.19, 2.69], [9.31, 4.99, 9.18], [5.9, 9.68, 5.33], [6.72, 8.04, 0.73], [5.14, 4.09, 1.06], [1.35, 0.75, 11.25], [9.04, 6.95, 2.51], [4.94, 4.0, 8.18], [3.4, 8.75, 2.78], [6.61, 0.14, 9.22], [8.44, 8.44, 5.01], [3.91, 6.51, 4.55]], "La": [[3.29, 9.25, 10.63], [1.44, 3.27, 8.97]], "O": [[3.67, 4.99, 0.68], [8.19, 5.99, 10.07], [1.01, 1.52, 7.64], [7.33, 7.16, 2.12], [0.03, 1.6, 10.43], [10.12, 8.02, 1.65], [6.94, 10.77, 6.24], [7.3, 11.29, 1.85], [8.18, 0.03, 8.54], [1.91, 5.64, 8.54], [0.4, 4.51, 3.57], [5.88, 10.55, 3.84], [7.53, 4.24, 4.94], [7.04, 11.06, 10.86], [9.15, 7.03, 4.27], [3.56, 4.11, 7.06], [11.3, 10.06, 8.05], [5.73, 7.1, 10.98], [4.48, 0.1, 11.28], [0.99, 5.88, 1.25], [11.13, 8.76, 5.3], [10.99, 5.36, 9.55], [10.52, 7.98, 10.06], [0.71, 10.86, 3.31], [2.84, 6.75, 5.93], [5.88, 4.51, 2.58], [9.89, 10.47, 0.29], [5.49, 9.22, 1.09], [8.59, 9.77, 3.94], [5.77, 1.66, 9.43], [11.1, 2.1, 4.76], [3.0, 5.65, 3.33], [3.38, 0.55, 3.92], [1.88, 7.66, 10.1], [8.86, 1.75, 0.6], [8.67, 5.07, 7.54], [3.23, 10.27, 1.95], [9.01, 8.9, 6.76], [2.59, 1.61, 10.3], [9.86, 0.03, 6.16], [4.74, 2.42, 0.85], [0.91, 4.41, 6.36], [2.49, 2.97, 4.68], [9.53, 5.34, 2.04], [2.07, 8.54, 3.9], [4.35, 9.61, 6.14], [5.24, 2.55, 4.54], [5.58, 5.57, 8.66], [6.28, 3.29, 7.3], [4.04, 1.13, 6.66], [0.04, 7.26, 7.62], [4.62, 7.96, 3.79], [8.37, 1.26, 4.07], [2.68, 10.61, 8.32], [6.34, 4.35, 11.19], [8.05, 8.58, 11.14], [11.16, 3.52, 0.77], [4.01, 3.37, 9.54], [8.98, 2.54, 6.61], [9.38, 3.31, 9.7], [1.69, 1.35, 1.53], [1.43, 10.43, 11.07], [3.13, 7.7, 1.38], [5.3, 10.45, 8.62], [6.76, 8.13, 5.41], [1.7, 10.72, 5.88], [5.14, 5.46, 5.14]]}}, "density": {"method": "The volume that VASP's r²SCAN+rVV10 gave after the learned potential's quench.", "known_error": "It was 4% from the measured density (root mean square) in 45 oxide glasses and dense films.", "g_per_cm3": 4.04}, "thermal_conductivity": {"method": "Calculated by the harmonic theory of Allen and Feldman, in r²SCAN+rVV10 without spin, by our plane-wave PAW DFT code. That relaxed the cell's atoms again at its volume, to 0.003 eV/Å, and found its force constants by perturbation theory, at 500 eV and Γ. They were interpolated to 4×4×4 wavevectors, with the long-ranged forces of the Born charges. A mode's diffusivity sums its couplings to the others by the heat flux, and we gave that sum's delta function a Gaussian's standard deviation of 1.1 meV, which is four spacings of the lower half of the modes. The modes have Bose–Einstein statistics, and the structure is frozen at every temperature. Anharmonicity, the long free paths of sound waves, any electrons' heat and a film's interfaces are left out.", "known_error": "It usually reads low, and it failed its check on films. For about 55 bulk oxide glasses at room temperature, it gave a median 0.8 of the measured value, and 0.65 to 1.1 for eight in ten. About a quarter of those were measured as diffusivities, which we multiplied by our own heat capacities. For 19 oxide and nitride films the median was 0.8 too, but that range was 0.5 to 1.6, and it predicted the changes between one laboratory's films no better than assuming none. In–Zn and In–Ga–Zn oxides read 0.45 to 0.75, and no oxide of Hf or Zr could be checked. Other temperatures are nearly unchecked, and the cold values can be much lower still, as Si₃N₄'s was at 100 K.", "at_300_k_w_per_m_k": 0.615, "along_x_y_and_z_at_300_k_w_per_m_k": [0.615, 0.575, 0.654], "by_temperature_w_per_m_k": {"100 K": 0.373, "150 K": 0.476, "200 K": 0.539, "250 K": 0.583, "300 K": 0.615, "400 K": 0.657, "500 K": 0.682, "600 K": 0.698}}, "dielectric_response": {"method": "Perturbation theory in r²SCAN+rVV10 by our DFT code, on a shifted 2×2×2 mesh, with the ions' part from the harmonic modes at Γ. One soft mode can dominate that part in a cell.", "known_error": "These weren't themselves checked against measurements. In 356 oxide cells both constants were a median 2% above those of a method in VASP, whose static constant erred by about 25% against measured oxides. That one was 1.6 to 1.8 times too high for five of nine films with much La or Zr, and only 0.4 to 0.6 of the four highest measured constants, those of Nb₂O₅, SrTa₂O₆, LaLuO₃ and a bismuth borate.", "electronic_dielectric_constant": 2.9, "static_dielectric_constant": 7.7, "mean_born_charges_e": {"Al": 2.7, "Ge": 3.34, "La": 4.03, "O": -1.73}}, "run_times": ["r²SCAN+rVV10 relaxation, perturbation theory with a field and Allen–Feldman sums in our DFT code (102 atoms): 687 s on 16 vCPUs (AMD EPYC)."]}